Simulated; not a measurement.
{"formula": "SnGeSe3", "space_group": "P2_1/c", "property": "Mössbauer parameters", "of": {"nucleus": "119Sn"}, "method": {"name": "r²SCAN+rVV10", "program": "dft", "known_error": "In our tests its isomer shifts missed 27 measured ones by 0.12 mm/s on average, and its splittings were typically a quarter off, and too large for tin(II)."}, "notes": ["The parameters are for atoms at rest. Velocities are for the γ ray of 23.87 keV. The splitting has the sign of eQVzz, for the excited level's tabulated quadrupole moment Q of −132 mb (Stone, IAEA, INDC(NDS)-0833, 2021).", "The isomer shift is against CaSnO₃ or SnO₂, from the density at the nucleus by a straight line that is fitted to the measured shifts of 27 sites. How well it ranks similar crystals hasn't been tested.", "Spin–orbit coupling is left out, which can move the gradients at and beside Sn. In our tests it moved some heavy elements' by next to nothing, and Bi's in Bi₂Se₃ by over half."], "caution": "The crystal's structure or ground state is in some doubt; see the notes after the results.", "values": {"sites": {"Sn": {"isomer_shift_mm_per_s": 3.58, "quadrupole_splitting_mm_per_s": 0.88, "Vzz_1e21_V_per_m2": -10.5, "asymmetry": 0.26, "Vzz_axis": "at 29° to its shortest bond (to Se)"}}}, "structure": {"cell": {"a": 7.493, "b": 10.452, "c": 7.269, "beta": 105.01}, "sites": [["Sn", "4e", 0.1272, 0.0906, 0.2505], ["Ge", "4e", 0.3201, 0.7041, 0.5055], ["Se", "4e", 0.0416, 0.683, 0.9378], ["Se", "4e", 0.2256, 0.495, 0.4031], ["Se", "4e", 0.4854, 0.2031, 0.674]], "relaxed_in": "r²SCAN+rVV10", "starting_structure": "a calculated one from the Open Quantum Materials Database"}, "ground_state": {"method": "r²SCAN+rVV10", "program": "dft", "energy_above_hull_meV_per_atom": 7, "magnetic_order": "none"}, "notes_on_the_results": {"notes": ["By Löwdin's projections, Sn's valence shell holds 1.88 s and 1.72 p electrons, of which the p orbital along the axis of Vzz holds 0.64 electrons, and the two across it 0.54 each on average. These counts move charge from anions to cations, so they compare only between sites with like neighbours, and to about 0.03 electron. In our tests an imbalance of under 0.2 electron followed the gradient poorly. In a few test crystals an s electron was worth about +3.6 mm/s of shift, and a p electron −0.4.", "The remaining notes are on the crystal's structure and ground state.", "At its size, the gap in r²SCAN+rVV10 is typically 20 to 40% too narrow, by our tests, and can be under half the real one."]}, "run_times": {"this_property": ["r²SCAN+rVV10 single point with electric field gradients (20 atoms, 90 k-points): 24 s on 16 vCPUs (AMD EPYC).", "r²SCAN+rVV10 single point (20 atoms, 90 k-points): 37 s on 16 vCPUs (AMD EPYC).", "Together these used 16 vCPU-minutes."]}}